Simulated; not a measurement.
{"formula": "Co", "space_group": "P6_3/mmc", "property": "the elastic constants, and the bulk, shear and Young's moduli, in a hybrid", "method": {"name": "small strains in a hybrid, starting from the crystal as relaxed in r²SCAN0", "program": "dft", "run_in": "r²SCAN0", "in_general": "The crystal is strained slightly along each independent direction, in the hybrid that relaxed it and its own magnetic order. Each cell's atoms are relaxed on a coarse k-mesh, and r²SCAN's change of stress on a fine one corrects for that, except in a magnetic or correlated insulator, or where a strain nearly closes r²SCAN's gap. The moduli are Hill's means at 0 K. The DFT code relaxes the crystal and each strained cell's atoms, and gives the stresses. Our own scripts combine them and fit the constants.", "caveats": ["Those differ slightly, which adds to the error of any difference between the runs, and can by itself fail a check."]}, "caution": "Some of these results are doubtful; see the notes after them.", "structure": {"cell": {"a": 2.673, "c": 4.147}, "sites": [["Co", "2c", "1/3", "2/3", 0.25]], "relaxed_in": "r²SCAN0", "starting_structure": "a measured one from the Crystallography Open Database"}, "values": {"bulk_modulus_in_GPa": 125, "shear_modulus_in_GPa": 88, "Young's_modulus_in_GPa": 215}, "notes_on_the_results": {"notes": ["The DFT code strained the relaxed crystal in r²SCAN0. Its largest moment is 2.37 μB. Its stresses are corrected for a coarse k-mesh by runs of r²SCAN. r²SCAN has next to no gap there, so that correction is rough. With unscreened exchange a metal's shear constants may be further off. HSE06 is poor for d metals. In a magnetic alloy or element, r²SCAN0 has several states of the d orbitals, and one of lower symmetry may lie below this one. In our tests in HSE06 one did in four of eight such metals, by 0.04 to 0.21 eV per atom.", "Elastic constants in GPa (atoms relaxed under strains of about 2%, x along a and y in the plane of a and b, averaged over magnetic domains): C₁₁ = 266, C₁₂ = 75.1, C₁₃ = 48.9, C₃₃ = 247, C₄₄ = 74.7.", "A polycrystal, by Hill's mean: bulk modulus 125 GPa, shear modulus 88.5 GPa, Young's modulus 215 GPa, Poisson's ratio 0.21.", "With 960 k-points on the coarse mesh in place of 576, the bulk and shear moduli are 119 and 80.0 GPa, and single strains' stiffnesses move by up to 18%.", "Held at the hybrid's lattice and not its own, and with its atoms relaxed, r²SCAN gives a bulk modulus of 70.4 GPa and a shear modulus of 38.7 GPa."], "on_the_method": {"caveats": ["The DFT code strained the relaxed crystal in r²SCAN0. Its largest moment is 2.37 μB. Its stresses are corrected for a coarse k-mesh by runs of r²SCAN.", "With 960 k-points on the coarse mesh in place of 576, the bulk and shear moduli are 119 and 80.0 GPa, and single strains' stiffnesses move by up to 18%.", "r²SCAN has next to no gap there, so that correction is rough. With unscreened exchange a metal's shear constants may be further off. HSE06 is poor for d metals. In a magnetic alloy or element, r²SCAN0 has several states of the d orbitals, and one of lower symmetry may lie below this one. In our tests in HSE06 one did in four of eight such metals, by 0.04 to 0.21 eV per atom."]}}, "run_times": {"this_calculation": ["r²SCAN relaxation in a fixed cell for the elastic constants, 5 runs (4 atoms, 6,561 k-points, spin-polarised): from 40 s (3 steps) to 8.2 min (4 steps) on 16 vCPUs, summing to 20 min.", "r²SCAN0 relaxation in a fixed cell for the elastic constants, 5 runs (4 atoms, 576 k-points, spin-polarised): from 4.2 min (3 steps) to 16 min (4 steps) on 16 vCPUs, summing to 58 min.", "r²SCAN single point for the elastic constants, 9 runs (4 atoms, spin-polarised): from 9 s (576 k-points) to 15 s (960 k-points) on 4 vCPUs, summing to 1.9 min.", "r²SCAN single point for the elastic constants, 5 runs (4 atoms, 6,561 k-points, spin-polarised): 18 to 74 s each on 16 vCPUs, summing to 3.0 min.", "r²SCAN0 single point for the elastic constants, 4 runs (4 atoms, 960 k-points, spin-polarised): 8.4 to 38 min each on 16 vCPUs (AMD EPYC), summing to 68 min.", "Together these used 40 vCPU-hours."]}}